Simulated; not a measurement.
{"formula": "Hf2AsP", "space_group": "P6_3/mmc", "property": "phonon-limited electrical resistivity", "method": {"name": "Harmonic phonons and their coupling to the electrons by linear response in r²SCAN, without spin–orbit coupling, and then the Boltzmann equation, whose result our own script scales to the converged plasma energy", "program": "dft", "known_error": "In our tests it gave 0.35 to 1.6 times the measured resistivities of 37 compounds, and typically 0.85 times."}, "notes": ["As and P are ordered here on sites with like surroundings, over which a real sample may mix them at random. The resistivity is the ordered model's. Scattering by disorder is left out, and can far outweigh the phonons', so the disordered alloy's may be many times higher.", "The mesh of phonons stands for a supercell 11 Å wide. The electrons' smearing of 0.4 eV, with which the phonons were calculated, can hide a weak charge-density wave. For the sums over the Fermi surface, the phonons and their coupling were interpolated onto a much denser mesh.", "The resistivity that is given without an axis is the inverse of the conductivity's mean over directions, the mean free path is a mean too, and the plasma energy a root mean square.", "In our tests on 20 superconductors, λ in r²SCAN was typically 1.5 times the value inferred from experiment."], "caution": "Some of these results are doubtful; see the notes after them.", "structure": {"cell": {"a": 3.716, "c": 12.517}, "sites": [["Hf", "4f", "1/3", "2/3", 0.6118], ["As", "2c", "1/3", "2/3", 0.25], ["P", "2a", 0, 0, 0]], "relaxed_in": "r²SCAN", "starting_structure": "a calculated one from the Alexandria database"}, "values": {"resistivity_300K_microohm_cm": 25, "resistivity_by_axis_300K_microohm_cm": {"a": 22, "c": 36}, "resistivity_rise_300K_percent_per_K": 0.37, "resistivity_77K_microohm_cm": 4.2, "resistivity_of_8nm_wire_along_best_of_three_axes_300K_microohm_cm": 50, "current_weighted_mean_free_path_300K_nm": 13, "drude_lifetime_300K_fs": 20, "electronic_thermal_conductivity_by_wiedemann_franz_300K_W_per_m_K": 29, "plasma_energy_eV": 3.1, "plasma_energy_by_axis_eV": {"a": 3.4, "c": 2.5}, "root_mean_square_fermi_speed_1e6_m_per_s": 0.57, "states_of_both_spins_at_fermi_level_per_eV_per_atom": 0.22, "electron_phonon_coupling_lambda": 0.18, "transport_electron_phonon_coupling": 0.21, "phonon_energy_below_which_half_of_the_transport_coupling_lies_meV": 14, "phonon_energy_below_which_half_of_the_resistivity_at_77K_lies_meV": 13}, "ground_state": {"method": "r²SCAN", "program": "dft", "energy_above_hull_meV_per_atom": 0, "magnetic_order": "none"}, "notes_on_the_results": {"notes": ["The density of states is averaged over much less than 0.1 eV, and a mean over that range differs from it.", "In μΩ cm, the resistivity is 1207 times the transport coupling, λ_tr, over the square of the plasma energy in eV, times 0.95 for how fully 300 K excites the phonons, and times 1.02 for the rest: the current favours the states that scatter least, and the bands change within kT of the Fermi level. The rise with temperature and the value at 77 K are by Ziman's formula, which at 77 K lay 10 to 80% above the full Boltzmann equation in our tests.", "The wire is a square one along a, the best of three directions at right angles, whose walls scatter every electron diffusely. Wires in other directions may differ: in our two tests on cubic metals, they gave up to 7% more in NiAl, and about twice as much in ReO₃.", "The mean free path isn't scaled to the converged plasma energy, and its convergence with the mesh for the Fermi surface wasn't checked. With an eighth of the points on the mesh for the Fermi surface, the resistivity comes out within 1%, and the wire's differs by 1%. The full mesh's density of states is within 3% of the converged one. The phonons' own mesh wasn't refined. The phonons were calculated directly at none of the wavevectors that would double the primitive cell, so an instability there could be missed."]}, "run_times": {"this_property": ["r²SCAN single point, 2 runs (8 atoms): 6 s (72 k-points) and 23 s (676 k-points) on 4 vCPUs (Intel Xeon).", "r²SCAN relaxation (8 atoms, 300 k-points, 2 steps): 14 s on 4 vCPUs (Intel Xeon).", "r²SCAN DFPT electron–phonon coupling with its ground state, Boltzmann resistivity and Eliashberg equations (8 atoms, 243 k-points, 9-point q-mesh, 4,608-point fine k- and q-mesh): 7.7 min on 60 vCPUs (AMD EPYC).", "Together these used 7.8 vCPU-hours."]}}